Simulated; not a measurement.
{"formula": "Ba3Y2O5F2", "space_group": "I4/mmm", "property": "lattice thermal conductivity", "of": {"temperature_K": 300}, "method": {"name": "harmonic phonons by finite displacements in r²SCAN", "program": "Our DFT code for the forces and phonopy 4.13 for the interpolation, with our own scripts for the force constants and sums", "known_error": "In our tests of r²SCAN, 11 of 136 crystals with a measured structure had an imaginary mode, and in 7 crystals whose lowest mode was at 20i to 73i cm⁻¹, VASP's lay within 9 cm⁻¹ of it."}, "notes": ["Wavevectors q are in the reciprocal axes of the conventional cell.", "The remaining notes are on the crystal's structure and ground state.", "The gap in r²SCAN is typically 20 to 30% too narrow, by our tests."], "structure": {"cell": {"a": 4.399, "c": 22.491}, "sites": [["Ba", "2a", 0, 0, 0], ["Ba", "4e", 0, 0, 0.1765], ["Y", "4e", 0, 0, 0.4043], ["O", "2b", 0, 0, 0.5], ["O", "8g", 0, 0.5, 0.1075], ["F", "4e", 0, 0, 0.2947]], "relaxed_in": "r²SCAN", "starting_structure": "a calculated one, made by putting other elements into a structure from the Materials Project or the Crystallography Open Database and relaxing it with the learned potential PET-OMat"}, "values": {"conductivity_W_per_m_K": null}, "ground_state": {"method": "r²SCAN", "program": "our DFT code", "energy_above_hull_meV_per_atom": 21, "magnetic_order": "none"}, "notes_on_the_results": {"notes": ["No conductivity was calculated, since the Boltzmann equation needs every phonon to be real.", "There are imaginary modes at 4 of the 4 wavevectors that were calculated. The lowest calculated mode is 113i cm⁻¹ at q = (1/2, 1/2, 0). It has 71% of its kinetic energy on O and 21% on F. O moves furthest. So the crystal would distort at 0 K, unless zero-point motion prevents it. Heat can make such a structure stable, which harmonic phonons can't show."]}, "run_times": {"this_property": ["Our DFT code, r²SCAN single point, 13 runs (12 atoms, 72 k-points): 7 to 21 s each on 4 vCPUs (AMD EPYC), summing to 3.5 min.", "Our DFT code, r²SCAN single point, 25 runs (24 atoms, 36 k-points): 10 to 14 s each on 16 vCPUs (AMD EPYC), summing to 4.8 min.", "Our DFT code, r²SCAN DFPT permittivity and Born charges with their ground state (12 atoms, 49 k-points, further k-points of its own for the field's response): 17 s on 4 vCPUs (Intel Xeon 6975P-C).", "phonopy, phonon spectrum and thermal properties from given force constants (12 atoms): 3 s on 4 vCPUs (AMD EPYC).", "phonopy, phonon density of states from given force constants (12 atoms): 3 s on 4 vCPUs (AMD EPYC).", "Together these used 91 vCPU-minutes."]}}